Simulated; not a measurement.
{"formula": "PtSnSe", "space_group": "Pca2_1", "property": "piezoelectric response", "method": {"name": "r²SCAN, from the Berry phases and stresses of strained cells, the Born charges and the vibrations at Γ, at 0 K", "program": "dft", "known_error": "In our tests of r²SCAN on three crystals like wurtzite, d₃₃ was 2 to 20% from the measured one, and a soft crystal's coefficients, or those whose electrons' and atoms' parts largely cancel, can be much further off."}, "notes": ["The coefficients are the independent ones of one domain, in Voigt's notation, with x along a and y in the plane of a and b. e is for a held strain, and d for a free crystal. Both change sign in the inverted crystal.", "The values leave out spin–orbit coupling."], "caution": "The crystal's structure or ground state is in some doubt; see the notes after the results.", "values": {"largest_longitudinal_e_C_per_m2": 0.22, "largest_longitudinal_d_pC_per_N": 1.9, "largest_shear_d_pC_per_N": 3.7, "size_of_hydrostatic_d_pC_per_N": 0.0, "largest_longitudinal_g_mV_m_per_N": 7.7, "largest_thickness_coupling_k2_percent": 0.1, "largest_shear_thickness_coupling_k2_percent": 0.3, "largest_clamped_film_e31f_C_per_m2": 0.27, "largest_harvesting_figure_GPa": 0.28, "e_C_per_m2": {"e15": -0.19, "e24": -0.04, "e31": -0.24, "e32": 0.13, "e33": 0.11}, "d_pC_per_N": {"d15": -3.7, "d24": -0.9, "d31": -1.5, "d32": 0.8, "d33": 0.7}, "elastic_constants_GPa": {"C11": 220, "C12": 67.1, "C13": 64.8, "C22": 222, "C23": 62.3, "C33": 223, "C44": 51.8, "C55": 53.2, "C66": 52.3}}, "structure": {"cell": {"a": 6.319, "b": 6.335, "c": 6.297}, "sites": [["Pt", "4a", 0.0009, 0.2457, 0], ["Sn", "4a", 0.1207, 0.6276, 0.1201], ["Se", "4a", 0.1223, 0.1286, 0.3783]], "relaxed_in": "r²SCAN", "starting_structure": "a calculated one from the Materials Cloud three-dimensional crystals database, as copied in the data set Massive Atomic Diversity"}, "ground_state": {"method": "r²SCAN", "program": "dft", "energy_above_hull_meV_per_atom": 0, "magnetic_order": "none"}, "notes_on_the_results": {"notes": ["The longitudinal e is largest in size along (x, y, z) = (0.85, 0.00, 0.53), at −0.22 C/m². Of that, +0.28 comes from the electrons with the atoms held, and −0.50 from the atoms' shifts, to which the vibration at 157 cm⁻¹ (53% Sn and 46% Se, by kinetic energy) gives −0.36.", "A plate's most nearly longitudinal thickness vibration has a coupling k² of up to 0.1%, with the plate's normal along (x, y, z) = (0.83, 0.00, 0.56). Along it, the static permittivity with the cell held is 27.5, and the stiffness against stretching is 199 GPa. A shear thickness vibration's k² is up to 0.3%, with the normal along a. Its motion is along (x, y, z) = (0.00, 0.00, 1.00), with an e of 0.19 C/m² in size and a stiffness at zero field of 53.2 GPa. The static permittivity along that normal is 26.8.", "In a film that its substrate holds in the plane, the transverse coefficient e₃₁,f, which is the charge on its faces for a stretch in the plane, is up to 0.27 C/m² in size, with the film's normal along c. With that normal, e₃₁,f is −0.27 C/m² for a stretch along (x, y, z) = (1.00, 0.00, 0.00), against +0.10 for one across that. Of the −0.27, +0.62 comes from the electrons with the atoms held, and −0.89 from the atoms' shifts, to which the vibration at 151 cm⁻¹ (50% Se and 47% Sn, by kinetic energy) gives −0.85. The harvesting figure e₃₁,f²/ε is up to 0.28 GPa, with the normal along c, where the film's relative permittivity is 29.0.", "In size, the largest longitudinal d is 1.9 pC/N, along (x, y, z) = (0.84, 0.00, 0.54). The largest voltage coefficient g of a plate with electrodes on its faces, which is d over the free crystal's permittivity, both along its normal, is 7.7 mV m/N, along (x, y, z) = (0.85, 0.00, 0.53). The largest shear coefficient of any cut is 3.7 pC/N in size, with the field along a, and the shear in a plane that contains the field. The hydrostatic coefficient, which is the polarisation that an equal pressure on all sides gives, is 0.0 pC/N in size. For a field along the polar axis, in whichever sense gives the larger result, the least of the three principal strain coefficients is −0.8 pC/N. That is no further from zero than its error of 0.8 pC/N, so its sign isn't settled.", "The remaining notes are on the crystal's structure and ground state.", "In r²SCAN, a gap as narrow as this crystal's is often half the real one, or less."]}, "run_times": {"this_property": ["r²SCAN DFPT Γ-point phonons, permittivity and Born charges with their ground state (12 atoms, 150 k-points, 576-point k-mesh for the density and further k-points of its own for the field's response): 5.6 min on 16 vCPUs (AMD EPYC).", "r²SCAN single point with Berry-phase polarisation (12 atoms, 7×7×7 k-mesh): 43 s on 4 vCPUs (AMD EPYC).", "r²SCAN single point with Berry-phase polarisation, 6 runs (12 atoms, 7×7×7 k-mesh): 24 to 26 s each on 16 vCPUs (AMD EPYC), summing to 2.5 min.", "Together these used 2.2 vCPU-hours."]}}